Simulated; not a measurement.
{"material": "amorphous Al₄₀Zn₃₇Si₂₃ oxide", "family": "silicate glasses and oxynitrides", "design": {"base": "Al", "second": "Si", "second_percent": 23, "third": "Zn", "third_percent": 37, "fourth": null, "fourth_percent": 0, "nitrogen": 0}, "nominal_atomic_percent": {"Al": 16.46, "O": 58.85, "Si": 9.47, "Zn": 15.23}, "method": "The learned potential PET-MAD-S 1.6 cooled 6 melts of about 98 atoms (starting temperature 3500 to 4100 K) at 77 to 91 K/ps, with its pressure corrected to DFT's, to 45% of their starting temperature, and then to 300 K in a few ps. r²SCAN+rVV10 then relaxed each glass's atoms and volume at 0 K. Springs kept the hot anions from pairing. So fast a quench leaves more disorder than a real glass has, and the composition may really crystallise or unmix. VASP then calculated the cells in r²SCAN+rVV10 at one k-point, without spin. A cell counts as relaxed if no force is over 0.15 eV/Å. A learned potential proposes how the ions follow a strain or a field, and directions in which it slides are pinned. That can leave one cell's modulus a fifth too high. The moduli are Voigt's averages, an upper bound. Neighbours are counted within 1.32 times the cation's usual distance to its three nearest anions, and their means are over the cations. The mean bond length averages each kind of bond's median. The formation energy is from the elements' crystals and molecules, whose runs had their own cutoff and k-meshes, with no correction. The electrons' responses are plain r²SCAN's. The spectrum is of independent electrons on a finer mesh, with the empty bands raised by HSE06's shift. Tauc's line is fitted where α is 30,000 to 200,000 per cm, and no gap is given where it ends well below the cells' lowest transitions. The index is at 633 nm, from ε∞ in a finite field, with that spectrum's dispersion.", "check_against_measurements": {"summary": "Against measurements on dense films and bulk glasses of oxides and oxynitrides, this method's mean error, and its root-mean-square error in a change, were: density 1% low and 5% (45 cases); Young's modulus 18% low and 21% (29 cases); index 1% high and 3% (34 cases); dielectric constant κ 3% low and 37% (76 cases); Tauc gap 13% low and 23% (31 cases, and 1 with no value). Over amorphous materials of all sorts, they were 1% high and 2% for 50 bond lengths, and 1% high and 13% for 53 coordination numbers. No formation energy or thermal conductivity was compared.", "properties": {"density": {"bar": "met", "least_change_taken_as_resolved": "12%"}, "Young's modulus": {"bar": "missed, with an error in a change of 21% (23% among films), against a bar of 11% and 64% for predicting no change", "least_change_taken_as_resolved": "26%"}, "refractive index": {"bar": "missed, with an error in a change of 4.1% among films, against a bar of 3.5% and 19% for predicting no change", "least_change_taken_as_resolved": "7%"}, "dielectric constant κ": {"bar": "missed, with an error in a change of 37% (45% among films), against a bar of 15% and 90% for predicting no change", "least_change_taken_as_resolved": "45%"}, "Tauc gap": {"bar": "missed, with an error in a change of 23%, against a bar of 9% and 39% for predicting no change", "least_change_taken_as_resolved": "26%"}, "mean bond length": {"bar": "missed, with an error in a change of 2.7% among films, against a bar of 2% and 22% for predicting no change", "least_change_taken_as_resolved": "4%"}, "mean coordination number": {"bar": "missed, with an error in a change of 13% (15% among films), against a bar of 10% and 69% for predicting no change", "least_change_taken_as_resolved": "17%"}}}, "density_g_per_cm3": {"mean": 3.688, "standard_error": 0.031, "cells": 6}, "youngs_modulus_gpa": {"mean": 103.72, "standard_error": 3.279, "cells": 6}, "refractive_index": {"mean": 1.704, "standard_error": 0.008, "cells": 4}, "static_dielectric_constant": {"mean": 8.985, "standard_error": 0.41, "cells": 4}, "mean_coordination": {"mean": 4.26, "standard_error": 0.033, "cells": 6}, "mean_bond_length_angstrom": {"mean": 1.831, "standard_error": 0.004, "cells": 6}, "formation_energy_ev_per_atom": {"mean": -2.644, "standard_error": 0.008, "cells": 6}, "reuss_lower_bound_on_youngs_modulus_gpa": 94.009, "neighbours": {"Al": {"O": {"number": 4.292, "median_distance_angstrom": 1.78}}, "O": {"Al": {"number": 1.191, "median_distance_angstrom": 1.78}, "Si": {"number": 0.65, "median_distance_angstrom": 1.629}, "Zn": {"number": 1.139, "median_distance_angstrom": 1.999}}, "Si": {"O": {"number": 4.018, "median_distance_angstrom": 1.629}}, "Zn": {"O": {"number": 4.378, "median_distance_angstrom": 1.999}}}, "notes_on_the_results": {"remarks": ["HSE06's highest filled and lowest empty levels at Γ, which may be a defect's, lie 4.30, 4.56, 4.21, 4.40 eV apart in the cells. It puts the six levels on each side of the gap 1.31 eV further apart, on average, than r²SCAN does.", "No Tauc gap is given, since the fitted line ends below the cells' lowest transitions.", "The cells' own indices are 1.713, 1.685, 1.722, 1.694, and those cells' mean density is 3.691 g/cm³."]}, "run_times": ["melt and quench on the learned potential PET-MAD-S 1.6 (with VASP's single points, to correct its pressure), 4 runs (97 atoms): 2,780 to 3,636 s each on 16 vCPUs (AMD EPYC).", "r²SCAN+rVV10 relaxation in VASP, 6 runs (97 to 100 atoms): 471 to 1,253 s each on 16 vCPUs (AMD EPYC, Intel Xeon).", "r²SCAN response to a field in VASP, 4 runs (97 to 100 atoms): 1,346 to 1,920 s each on 16 vCPUs (AMD EPYC).", "r²SCAN+rVV10 force constants in VASP, 4 runs (97 to 100 atoms): 990 to 1,783 s each on 16 vCPUs (AMD EPYC, Intel Xeon).", "r²SCAN+rVV10 elastic constants in VASP, 6 runs (97 to 100 atoms): 1,698 to 2,386 s each on 16 vCPUs (AMD EPYC, Intel Xeon).", "HSE06 levels in VASP, 4 runs (97 to 100 atoms): 141 to 245 s each on 16 vCPUs (AMD EPYC, Intel Xeon).", "r²SCAN optical spectrum in VASP, 4 runs (97 to 100 atoms): 682 to 1,689 s each on 16 vCPUs (AMD EPYC, Intel Xeon).", "melt and quench on the learned potential PET-MAD-S 1.6 (with VASP's single points, to correct its pressure), 2 runs (100 atoms): 8,815 to 9,581 s each on 4 vCPUs (AMD EPYC)."]}